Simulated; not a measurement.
{"formula": "ZnCo2O4", "space_group": "Fd-3m", "property": "the electronic and static permittivities, Born charges and optical vibrations at Γ", "method": {"name": "the dielectric response, starting from the crystal as relaxed in PBE0", "program": "our DFT code", "run_in": "PBE0", "as_run": ["Our DFT code calculated the response to a field and the vibrations at Γ by perturbation theory in PBE0, for the relaxed crystal. The force constants come from a coarser k-mesh than usual, and are corrected by the change that r²SCAN shows between the two."], "by_quantity": ["birefringence: PBE0, of the electrons alone, at long wavelengths; in size", "refractive index: PBE0, of the electrons alone, at long wavelengths"], "in_general": "Perturbation theory gives the electronic permittivity and, except in most magnets, the Born charges. Where it can't take the ground state's functional, another stands in. Harmonic vibrations give the ions' part. Against measurements, r²SCAN's electronic permittivity was typically 5% off (HSE06's 2%), at worst 31% high or 66% low, and the top frequency 3%. Across 120 crystals, r²SCAN's static permittivity was typically 4% off below 20, and 21% above. Our DFT code gives the electrons' response and force constants. A repeat uses VASP. Our own scripts take slopes where runs give only forces or Berry phases, impose symmetry and sum rules, find the modes, and apply Gonze and Lee's formulas."}, "notes": ["Our DFT code calculated the response to a field and the vibrations at Γ by perturbation theory in PBE0, for the relaxed crystal. The force constants come from a coarser k-mesh than usual, and are corrected by the change that r²SCAN shows between the two."], "structure": {"origin_choice": 2, "cell": {"a": 8.052}, "sites": [["Zn", "8a", 0.125, 0.125, 0.125], ["Co", "16d", 0.5, 0.5, 0.5], ["O", "32e", 0.2646, 0.2646, 0.2646]], "relaxed_in": "PBE0", "starting_structure": "a calculated one from the Materials Project"}, "values": {"electronic_permittivity": 5.19, "static_permittivity": 8.4, "refractive_index": 2.278, "birefringence": 0, "lowest_optical_vibration_at_Γ_in_cm⁻¹": 190, "highest_vibration_at_Γ_without_the_longitudinal_shift_in_cm⁻¹": 751, "highest_vibration_at_Γ_with_the_longitudinal_shift_in_cm⁻¹": 751}, "notes_on_the_results": {"notes": ["Electronic permittivity ε∞, with the ions held: 5.19. Well below the gap and above the vibrations, the mean gives a refractive index of 2.278.", "Born charges in e, as means over directions: Zn +2.29, Co +2.47 (principal values +1.77, +1.77 and +3.88), O −1.81.", "Static permittivity, with the ions free and the cell held: 8.38. Of the 3.19 that the ions add to the mean, 1.67 comes from the vibration at 584 cm⁻¹ (kinetic energy 72% O and 28% Co), 0.82 from that at 207 cm⁻¹ (64% Zn, 26% Co and 10% O) and 0.46 from that at 689 cm⁻¹ (82% O and 17% Co). The polar vibrations' mean frequency, weighted by what each adds and taken over inverse squares, is 347 cm⁻¹.", "Optical vibrations at Γ, without the longitudinal shift, in cm⁻¹: 190 (×3), 207* (×3), 256 (×3), 383 (×2), 405* (×3), 490 (×3), 496, 526 (×2), 545 (×3), 546 (×2), 554 (×3), 584* (×3), 658 (×3), 689* (×3), 719, 751. Those marked * are infrared-active. The lowest one's kinetic energy is 95% Zn, and the highest one's 100% O. With the field that a long polar wave brings, the polar vibrations reach 750 cm⁻¹ at most, so the highest frequency is still the 751 of one that isn't polar."]}, "run_times": {"this_calculation": ["Our DFT code, PBE0 DFPT Γ-point phonons with their ground state (14 atoms, 4×4×4 k-mesh): 5.5 min on 16 vCPUs (AMD EPYC).", "Our DFT code, r²SCAN DFPT Γ-point phonons with their ground state (14 atoms, 4×4×4 k-mesh): 27 s on 4 vCPUs (AMD EPYC).", "Our DFT code, r²SCAN DFPT Γ-point phonons with their ground state (14 atoms, 5×5×5 k-mesh): 33 s on 16 vCPUs (AMD EPYC).", "Our DFT code, PBE0 single point (14 atoms, 3×3×3 k-mesh): 6 s on 16 vCPUs (AMD EPYC).", "Our DFT code, PBE0 DFPT permittivity and Born charges with their ground state (14 atoms, 3×3×3 k-mesh): 65 s on 16 vCPUs (Intel Xeon).", "Together these used 2.0 vCPU-hours."]}}